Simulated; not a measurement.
{"material": "amorphous SiO₂/largely crystalline HfO₂ with an oxide layer of 75% Po and 25% In", "family": "dipole layers between amorphous silica and largely crystalline hafnia", "design": {"dopant": "Po", "codopant": "In", "share": 25}, "added_cations_1e14_per_cm2": {"In": 1.81, "Po": 5.44}, "method": "Learned potentials made this structure. NEP89 quenched the two films, and PET-MAD relaxed them, and then, with every mass set to 25 u, melted the middle of the stack at 5000 K, held it at 3200 K for 4.5 ps, cooled it to 1400 K in 9 ps and then to 100 K, and relaxed it. r²SCAN at 500 eV (PAW, Γ point, dipole correction) then relaxed it for up to 12 steps, towards 0.12 eV/Å. Atoms tagged 0 stayed where the potentials put them, and those tagged 2 moved as one body. The undoped stacks' and crystalline oxides' values were calculated beforehand in the DFT code, with the same PAW files. A threshold shift is the vacuum step of a blank, which is the same stack with a layer of HfO₂, less this stack's.", "check_against_measurements": "This method missed its check: for six elements, differences between mean shifts were 0.32 V off, where 0.25 was allowed and predicting no change gives 0.44. That supports a large change's direction, and not its size. The other quantities are unchecked. No measured shift was compared for In. No measured shift was compared for Po.", "limits": "There is no silicon channel, gate metal or fixed charge, and the layer was put at the interface by hand. The potentials have no explicit long-range electrostatics. PET-MAD's energies favour large dipoles more than r²SCAN's do, so it probably exaggerates differences between layers. The slab's free faces can set its gap. The melt's height is fixed by an assumed volume for each oxide, which the added thickness mostly repeats.", "note": "This is one small glass. Its step scatters from glass to glass by 0.6 to 1.2 V, depending on the layer, so only the mean of many is a prediction. A state's shares are as the DFT code divides it among the atoms, and another division would give other shares.", "zero_of_the_shifts": "The blank only adds HfO₂ to HfO₂, which should shift nothing, yet its vacuum step lies 0.26 ± 0.05 V from that of the stack with no layer, for an unknown cause. So the zero of these shifts is unsure by about that much, and those from the blank were mostly more negative than the measured ones.", "threshold_shift_of_all_cells_V": {"mean": -0.716, "standard_error": 0.068, "cells": 125, "mean_from_the_stack_with_no_layer": -0.455}, "r2SCAN": {"vacuum_step_hafnia_less_silica_eV": -0.12, "slab_gap_eV": 2.735, "highest_filled_state_shares": {"Si": 0.0, "O": 0.95, "Hf": 0.05, "In": 0.0, "Po": 0.0}, "lowest_empty_state_shares": {"Si": 0.02, "O": 0.45, "Hf": 0.02, "In": 0.0, "Po": 0.51}, "threshold_shift_V": -1.408, "largest_force_left_eV_per_angstrom": 0.096, "dopants": {"In": {"effective_coordination_number": 4.64, "oxygen_bond_angstrom": 2.108, "share_of_its_oxygens_on_Si": 0.5, "share_of_its_oxygens_on_Hf": 0.5}, "Po": {"effective_coordination_number": 3.71, "oxygen_bond_angstrom": 2.081, "share_of_its_oxygens_on_Si": 0.19, "share_of_its_oxygens_on_Hf": 0.67}}, "Si_O_Si_bridges": 42, "oxygens_on_one_Si": 12, "O_O_bonds": 0}, "structure_from_the_learned_potentials": {"cell_angstrom": [10.5, 10.5, 30.0], "elements": "Si O O O O O O O O O Si O Si O O Si Si Si O O O O Si O O O O O Si O O Si O O O Si Si O O O O O O O O Si O Si O O Si Si Si O Si Si Si Si O O Si O O Si O O O Si O O Si O O O Hf Hf Hf O O Hf Hf O O O O Hf O O O Hf O O Hf O O O Hf O O Hf Hf Hf O Hf O O O O Hf O Hf O O O Hf Hf O O O O Hf O Hf O Hf O O O O Hf O O O O O O O Hf O O O O Hf Hf O In Po O Po Po O O O Po O O O In O O O Po O O Po O O", "tags": "10111111100010110000100100100100111111000100100010111111100011001100011121121111111122221112121212122121122122222111212221212212122211211121122211111111111111111111111", "positions_angstrom": [[6.838, 4.254, 11.646], [1.604, 3.578, 8.885], [9.095, 1.564, 9.92], [2.074, 2.788, 11.177], [7.69, 5.518, 12.208], [8.074, 9.793, 10.223], [6.899, 0.064, 12.761], [6.238, 4.566, 10.169], [5.612, 9.286, 10.849], [5.848, 6.997, 9.248], [1.526, 3.075, 7.352], [8.261, 9.441, 5.621], [9.206, 2.352, 11.321], [1.726, 1.472, 7.287], [9.972, 6.748, 12.052], [0.883, 6.858, 11.271], [8.939, 3.014, 6.267], [4.393, 4.19, 7.294], [9.164, 0.213, 7.744], [5.529, 4.785, 6.236], [3.949, 0.881, 10.632], [5.599, 0.946, 6.45], [9.341, 0.075, 6.126], [2.565, 5.615, 17.61], [7.541, 5.536, 7.805], [2.897, 3.779, 6.688], [10.009, 9.832, 14.124], [0.413, 10.182, 5.864], [8.28, 0.438, 9.064], [2.007, 7.179, 12.383], [4.138, 5.215, 8.527], [7.196, 8.347, 6.253], [10.142, 3.623, 10.921], [7.644, 8.114, 12.127], [1.43, 0.23, 10.557], [1.563, 4.44, 17.103], [1.648, 9.322, 9.734], [5.598, 10.414, 16.237], [1.435, 9.415, 8.104], [3.192, 10.084, 6.216], [8.231, 4.339, 5.564], [0.767, 1.514, 14.902], [5.116, 2.912, 7.99], [6.744, 0.899, 8.779], [8.418, 6.739, 9.966], [7.1, 5.345, 6.246], [7.702, 2.66, 7.291], [7.386, 6.855, 8.749], [3.16, 8.884, 10.203], [7.171, 6.848, 5.565], [1.153, 3.872, 10.397], [5.074, 5.653, 9.754], [2.518, 1.23, 11.349], [7.735, 2.938, 11.726], [4.409, 9.94, 10.034], [8.431, 6.826, 11.583], [7.087, 9.573, 11.555], [1.708, 10.411, 6.848], [7.702, 8.119, 7.783], [9.097, 1.572, 5.475], [9.93, 0.963, 14.124], [4.588, 6.518, 13.509], [4.488, 10.1, 8.445], [6.295, 1.896, 7.588], [0.731, 8.082, 10.218], [2.703, 1.085, 12.94], [5.653, 8.899, 6.271], [4.717, 10.113, 6.836], [10.487, 3.394, 6.778], [1.346, 5.467, 10.601], [4.224, 5.183, 12.578], [4.172, 5.824, 11.073], [4.667, 6.003, 24.524], [1.88, 3.012, 17.893], [4.496, 6.271, 18.238], [6.106, 9.506, 22.998], [1.79, 1.13, 16.815], [1.135, 0.772, 18.82], [3.587, 6.453, 20.179], [7.47, 0.473, 20.404], [2.09, 7.925, 20.346], [5.539, 4.178, 12.651], [6.492, 2.428, 20.845], [6.356, 5.974, 20.925], [2.226, 6.005, 24.473], [0.856, 2.505, 22.992], [9.918, 9.504, 24.524], [4.991, 0.756, 22.706], [3.692, 1.125, 18.463], [10.492, 2.726, 19.121], [8.548, 9.626, 17.287], [10.24, 7.755, 22.71], [4.562, 9.752, 18.082], [4.992, 7.754, 22.711], [2.423, 7.833, 14.957], [10.242, 4.256, 22.708], [10.101, 9.842, 18.735], [2.226, 2.505, 24.466], [2.972, 9.998, 16.686], [8.772, 4.253, 24.101], [6.109, 2.504, 23.003], [7.455, 4.358, 20.194], [9.918, 6.004, 24.524], [7.128, 7.708, 20.176], [6.888, 3.358, 18.515], [4.992, 4.253, 22.71], [2.267, 0.752, 22.511], [3.751, 2.386, 20.712], [0.857, 6.005, 22.998], [2.226, 9.508, 24.471], [3.52, 4.252, 24.099], [7.477, 2.507, 24.48], [7.52, 4.25, 22.517], [6.153, 0.568, 18.887], [5.128, 2.402, 19.222], [1.727, 8.318, 16.786], [7.519, 0.76, 22.517], [1.093, 2.416, 20.831], [7.518, 7.754, 22.516], [4.667, 9.504, 24.522], [3.52, 0.753, 24.096], [9.169, 1.104, 19.519], [6.106, 6.003, 23.0], [0.53, 9.953, 16.797], [3.521, 7.753, 24.1], [7.476, 9.508, 24.471], [6.264, 9.44, 20.958], [2.27, 4.256, 22.512], [1.156, 6.088, 20.887], [8.771, 7.754, 24.1], [9.92, 2.503, 24.521], [10.24, 0.754, 22.706], [5.375, 5.446, 16.655], [8.56, 1.418, 14.876], [4.667, 2.502, 24.525], [3.456, 9.489, 19.918], [3.483, 7.944, 17.763], [2.486, 0.789, 20.367], [7.477, 6.006, 24.473], [7.771, 6.639, 15.877], [9.278, 3.831, 20.161], [2.269, 7.754, 22.516], [0.856, 9.505, 22.996], [8.772, 0.754, 24.101], [0.146, 4.692, 17.942], [9.113, 5.889, 17.347], [3.41, 8.195, 13.333], [4.548, 4.368, 19.144], [5.113, 1.109, 14.7], [7.981, 2.024, 16.781], [8.228, 4.088, 16.237], [10.244, 7.461, 16.261], [1.022, 9.621, 20.891], [2.647, 4.547, 20.348], [8.597, 9.132, 19.947], [3.39, 1.928, 15.572], [0.871, 8.164, 18.716], [2.159, 2.902, 14.11], [8.08, 6.152, 19.11], [9.971, 2.098, 17.221], [2.951, 4.444, 13.08], [6.654, 5.01, 15.221], [5.781, 7.922, 18.687], [1.441, 4.253, 15.538], [8.782, 8.724, 15.49], [9.881, 1.584, 12.592], [6.148, 2.708, 15.455]]}, "structure_after_r2SCAN": {"cell_angstrom": [10.5, 10.5, 30.0], "elements": "Si O O O O O O O O O Si O Si O O Si Si Si O O O O Si O O O O O Si O O Si O O O Si Si O O O O O O O O Si O Si O O Si Si Si O Si Si Si Si O O Si O O Si O O O Si O O Si O O O Hf Hf Hf O O Hf Hf O O O O Hf O O O Hf O O Hf O O O Hf O O Hf Hf Hf O Hf O O O O Hf O Hf O O O Hf Hf O O O O Hf O Hf O Hf O O O O Hf O O O O O O O Hf O O O O Hf Hf O In Po O Po Po O O O Po O O O In O O O Po O O Po O O", "tags": "10111111100010110000100100100100111111000100100010111111100011001100011121121111111122221112121212122121122122222111212221212212122211211121122211111111111111111111111", "positions_angstrom": [[6.809, 4.254, 11.613], [1.604, 3.578, 8.885], [9.093, 1.576, 9.89], [1.963, 2.774, 11.204], [7.663, 5.512, 12.186], [8.076, 9.782, 10.202], [6.958, 0.066, 12.748], [6.219, 4.565, 10.137], [5.592, 9.345, 10.862], [5.848, 6.997, 9.248], [1.526, 3.075, 7.352], [8.261, 9.441, 5.621], [9.184, 2.404, 11.264], [1.726, 1.472, 7.287], [9.95, 6.746, 12.055], [0.874, 6.874, 11.301], [8.939, 3.014, 6.267], [4.393, 4.19, 7.294], [9.164, 0.213, 7.744], [5.529, 4.785, 6.236], [3.892, 0.932, 10.555], [5.599, 0.946, 6.45], [9.341, 0.075, 6.126], [2.55, 5.912, 17.307], [7.541, 5.536, 7.805], [2.897, 3.779, 6.688], [10.123, 9.9, 13.993], [0.413, 10.182, 5.864], [8.28, 0.438, 9.064], [1.94, 7.293, 12.441], [4.138, 5.215, 8.527], [7.196, 8.347, 6.253], [10.075, 3.694, 10.824], [7.606, 8.098, 12.092], [1.382, 0.226, 10.522], [1.576, 4.676, 16.876], [1.632, 9.31, 9.73], [5.586, 10.48, 16.055], [1.435, 9.415, 8.104], [3.192, 10.084, 6.216], [8.231, 4.339, 5.564], [0.782, 1.642, 14.784], [5.116, 2.912, 7.99], [6.744, 0.899, 8.779], [8.422, 6.726, 9.956], [7.1, 5.345, 6.246], [7.702, 2.66, 7.291], [7.386, 6.855, 8.749], [3.148, 8.911, 10.223], [7.171, 6.848, 5.565], [1.12, 3.9, 10.385], [5.07, 5.667, 9.742], [2.465, 1.216, 11.315], [7.699, 2.935, 11.673], [4.388, 9.973, 10.031], [8.418, 6.819, 11.572], [7.092, 9.577, 11.537], [1.708, 10.411, 6.848], [7.702, 8.119, 7.783], [9.097, 1.572, 5.475], [9.967, 1.021, 14.038], [4.628, 6.538, 13.476], [4.488, 10.1, 8.445], [6.295, 1.896, 7.588], [0.726, 8.065, 10.207], [2.707, 1.03, 12.884], [5.653, 8.899, 6.271], [4.717, 10.113, 6.836], [10.487, 3.394, 6.778], [1.357, 5.482, 10.636], [4.237, 5.228, 12.534], [4.184, 5.906, 11.051], [4.603, 6.296, 24.258], [1.921, 3.299, 17.734], [4.42, 6.515, 18.076], [6.042, 9.799, 22.731], [1.85, 1.32, 16.7], [1.099, 1.07, 18.648], [3.597, 6.647, 20.049], [7.421, 0.765, 20.166], [2.121, 8.179, 20.042], [5.511, 4.175, 12.606], [6.432, 2.728, 20.573], [6.296, 6.268, 20.642], [2.161, 6.298, 24.207], [0.791, 2.798, 22.726], [9.854, 9.797, 24.258], [4.927, 1.048, 22.44], [3.64, 1.382, 18.196], [10.454, 3.015, 18.884], [8.577, 9.762, 17.196], [10.176, 8.048, 22.443], [4.529, 9.978, 17.96], [4.928, 8.046, 22.444], [2.651, 7.834, 15.017], [10.177, 4.548, 22.442], [10.107, 10.076, 18.65], [2.161, 2.798, 24.199], [2.982, 10.124, 16.528], [8.708, 4.546, 23.835], [6.045, 2.797, 22.736], [7.4, 4.644, 19.946], [9.854, 6.297, 24.258], [7.092, 8.004, 19.948], [6.858, 3.616, 18.248], [4.927, 4.546, 22.444], [2.203, 1.045, 22.244], [3.709, 2.692, 20.454], [0.792, 6.298, 22.732], [2.161, 9.801, 24.204], [3.455, 4.545, 23.832], [7.412, 2.8, 24.214], [7.455, 4.543, 22.251], [6.115, 0.863, 18.621], [5.078, 2.692, 18.947], [1.657, 8.504, 16.676], [7.455, 1.053, 22.251], [1.066, 2.769, 20.586], [7.454, 8.047, 22.25], [4.602, 9.796, 24.255], [3.455, 1.046, 23.829], [9.091, 1.412, 19.234], [6.042, 6.296, 22.734], [0.538, 10.186, 16.69], [3.456, 8.046, 23.833], [7.412, 9.801, 24.204], [6.194, 9.731, 20.673], [2.205, 4.549, 22.245], [1.128, 6.362, 20.604], [8.706, 8.047, 23.834], [9.856, 2.796, 24.255], [10.176, 1.047, 22.44], [5.4, 5.769, 16.499], [8.581, 1.31, 14.848], [4.603, 2.795, 24.258], [3.487, 9.86, 19.847], [3.227, 8.208, 18.006], [2.464, 1.088, 20.168], [7.412, 6.298, 24.206], [7.798, 6.868, 15.622], [9.219, 4.133, 19.885], [2.204, 8.047, 22.249], [0.792, 9.798, 22.73], [8.708, 1.047, 23.834], [0.172, 4.966, 17.722], [9.151, 6.184, 17.151], [3.442, 8.197, 13.317], [4.504, 4.631, 18.867], [5.154, 1.241, 14.582], [8.003, 2.248, 16.67], [8.25, 4.306, 16.056], [10.24, 7.707, 16.005], [0.959, 9.874, 20.588], [2.582, 4.796, 20.143], [8.56, 9.452, 19.83], [3.445, 2.086, 15.403], [0.71, 8.314, 18.536], [2.147, 2.974, 13.956], [8.038, 6.457, 18.857], [9.999, 2.402, 16.991], [2.922, 4.518, 12.95], [6.673, 5.24, 15.12], [5.71, 8.193, 18.436], [1.441, 4.396, 15.329], [8.752, 9.003, 15.347], [9.888, 1.683, 12.528], [6.181, 2.812, 15.331]]}, "run_times": ["melt and quench of 2 cells with the learned potential PET-MAD, 64 runs (167 atoms): 2,156 to 4,934 s each on 4 vCPUs (AMD EPYC, Intel Xeon).", "r²SCAN relaxation, 125 runs (167 atoms): 555 to 2,486 s each on 16 vCPUs (AMD EPYC, Intel Xeon).", "HSE06 single point, 4 runs (167 atoms): 668 to 1,699 s each on 16 vCPUs (AMD EPYC, Intel Xeon)."]}